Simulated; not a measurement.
{"formula": "RbMgScCl6", "space_group": "P-31c", "property": "lattice thermal conductivity", "of": {"temperature_K": 300}, "method": {"name": "the phonons' Boltzmann equation with three-phonon, four-phonon and isotope scattering, and wave-like tunnelling between branches, on forces from r²SCAN+rVV10", "program": "The DFT code, phono3py 4.13 and FourPhonon 1.3, with our own scripts for the force constants", "known_error": "In our test of r²SCAN near 300 K on 7 crystals with such strongly damped phonons, it was typically a factor of 1.4 from the measured value, and mostly too low."}, "notes": ["The crystal is taken as perfectly ordered, and any mixing of its elements on one kind of site, as in a solid solution, would usually lower the conductivity, and greatly if their masses differ widely.", "The conductivity is a mean over directions, for the perfect lattice as it is at 0 K, whether or not that survives to this temperature.", "The force constants were fitted to the forces in 78 randomly displaced supercells, with Born charges found by perturbation theory with r²SCAN.", "The strongest bonds set the cubic forces' share, which says little of a loosely held atom.", "The carriers' medians are weighted by the heat that each mode carries, and that of the free path needn't be the product of the other two. These medians follow whichever modes still carry the heat, so more scattering can raise them.", "The carriers' speed along a direction is only its part that way, and the figures that name no direction are of the mean.", "Branches are counted from the lowest at each wavevector.", "The phonons' mesh has 405 wavevectors, and a listed mode's share of the heat is that of all its equivalent wavevectors together. The modes nearest Γ also stand for the longer waves that the mesh misses, so their shares, and those of the lowest frequencies, depend on the mesh. The four-phonon rates are sampled at random, so the lifetime and share of a mode that is scattered mostly that way can be far off.", "Tunnelling between branches is in the conductivity, and is left out of the shares of the heat and of the medians.", "Wavevectors q are in the reciprocal axes of the conventional cell.", "The remaining notes are on the crystal's structure and ground state.", "The gap of a halide in r²SCAN+rVV10 is typically 25 to 35% too narrow, by our tests."], "caution": "Some of these results are doubtful; see the notes after them.", "values": {"conductivity_W_per_m_K": 0.8, "conductivity_by_axis_W_per_m_K": {"a": 0.99, "b": 0.99, "c": 0.42}, "isotopically_pure_conductivity_W_per_m_K": 0.81, "conductivity_in_100_nm_grains_W_per_m_K": 0.73, "conductivity_by_axis_within_one_100_nm_grain_W_per_m_K": {"a": 0.91, "b": 0.91, "c": 0.38}, "frequency_below_which_heat_is_carried_in_100_nm_grains_cm-1": {"50%": 36, "90%": 153}, "percent_of_heat_by_the_lowest_three_branches_in_100_nm_grains": 43, "lattice_thermal_diffusivity_mm2_per_s": 0.6, "isochoric_heat_capacity_MJ_per_m3_K": 1.33, "heat_carriers": {"median_free_path_nm": 4.6, "median_speed_km_per_s": 2.0, "median_lifetime_ps": 2.5, "percent_of_heat_capacity_that_carries_half_the_heat": 1.9}, "heat_carriers_along_the_best_direction": {"median_speed_km_per_s": 1.6, "median_lifetime_ps": 2.5, "percent_of_heat_capacity_that_carries_half_the_heat": 1.2}, "heat_carriers_along_the_worst_direction": {"median_speed_km_per_s": 1.1, "median_lifetime_ps": 3.5, "percent_of_heat_capacity_that_carries_half_the_heat": 0.75}, "frequency_below_which_heat_is_carried_cm-1": {"50%": 32, "90%": 141}, "percent_of_heat_by_frequency_cm-1": {"0 to 50": 68, "50 to 100": 15, "100 to 150": 8, "150 to 200": 3, "200 to 250": 1, "250 to 300": 1, "over 300": 4}, "percent_of_heat_by_branch": {"1": 11, "2": 21, "3": 16, "4": 14, "5": 5, "6": 4, "7 to 54": 29}, "modes_that_carry_the_most_heat": [{"branch": 3, "at": "q = (1/9, 0, 0)", "equivalent_wavevectors": 6, "frequency_cm-1": 28, "speed_km_per_s": 4.2, "lifetime_ps": 10, "percent_of_heat": 7.5}, {"branch": 2, "at": "q = (1/9, 0, 1/5)", "equivalent_wavevectors": 12, "frequency_cm-1": 17, "speed_km_per_s": 2.6, "lifetime_ps": 15, "percent_of_heat": 7.1}, {"branch": 4, "at": "q = (1/9, 0, 1/5)", "equivalent_wavevectors": 12, "frequency_cm-1": 31, "speed_km_per_s": 3.9, "lifetime_ps": 4.7, "percent_of_heat": 4.7}, {"branch": 2, "at": "q = (1/9, 0, 0)", "equivalent_wavevectors": 6, "frequency_cm-1": 17, "speed_km_per_s": 2.6, "lifetime_ps": 13, "percent_of_heat": 3.6}, {"branch": 1, "at": "q = (1/9, 0, 1/5)", "equivalent_wavevectors": 12, "frequency_cm-1": 13, "speed_km_per_s": 1.8, "lifetime_ps": 9.6, "percent_of_heat": 2.0}, {"branch": 2, "at": "q = (1/9, 0, 2/5)", "equivalent_wavevectors": 12, "frequency_cm-1": 22, "speed_km_per_s": 2.4, "lifetime_ps": 5.7, "percent_of_heat": 1.8}, {"branch": 3, "at": "q = (0, 0, 1/5)", "equivalent_wavevectors": 2, "frequency_cm-1": 13, "speed_km_per_s": 2.7, "lifetime_ps": 25, "percent_of_heat": 1.7}, {"branch": 2, "at": "q = (1/9, 1/9, 0)", "equivalent_wavevectors": 6, "frequency_cm-1": 26, "speed_km_per_s": 2.4, "lifetime_ps": 8.8, "percent_of_heat": 1.4}], "heat_capacity_weighted_anharmonic_linewidth_percent_of_frequency": 6.4, "cubic_forces_at_classical_thermal_displacements_percent_of_harmonic": 22, "four_phonon_percent_of_heat_carrying_phonons_scattering": 15, "tunnelling_percent_of_conductivity": 30}, "structure": {"cell": {"a": 6.474, "c": 14.372}, "sites": [["Rb", "2b", 0, 0, 0], ["Mg", "2c", "1/3", "2/3", 0.25], ["Sc", "2d", "2/3", "1/3", 0.25], ["Cl", "12i", 0.0008, 0.3717, 0.6507]], "relaxed_in": "r²SCAN+rVV10", "starting_structure": "a calculated one from the Alexandria database"}, "ground_state": {"method": "r²SCAN+rVV10", "program": "dft", "energy_above_hull_meV_per_atom": 15, "magnetic_order": "none"}, "notes_on_the_results": {"notes": ["The conductivity would be 14% higher without four-phonon scattering, and 1% lower in the relaxation-time approximation.", "Our own correction for the longest sound waves, which phono3py's mesh samples poorly, gives 8% of the conductivity.", "The grains' walls are taken to scatter every phonon. The conductivity in grains includes 0.24 W/(m K) of tunnelling, which was calculated again with the walls' scattering added to the modes' widths. The values by axis within one grain include tunnelling.", "Tunnelling isn't calculated again for the mean values without four-phonon scattering and with one isotope of each element, but is held at 0.24 W/(m K).", "By the fitted force constants, the lowest optical mode at Γ is 34 cm⁻¹, moving the atoms mostly perpendicular to c, with 77% of its kinetic energy on Cl and 15% on Sc; and the lowest mode of the waves that double the cell, at M, is 18 cm⁻¹, moving the atoms mostly perpendicular to c, with 73% of its kinetic energy on Cl and 14% on Rb. Under 40 cm⁻¹ the fit can be off by tens of cm⁻¹, and can hide a weak instability. A mode can be low because its atoms are heavy, so these shares needn't show which atom is held most loosely.", "At 300 K its phonons are strongly damped. Heat then also shifts their frequencies, which is left out, and can change the value by a third or more.", "A separate calculation of its harmonic spectrum, by frozen waves, found no imaginary mode at its own wavevectors."]}, "run_times": {"this_property": ["Drawing of randomly displaced supercells: 1 s on 4 vCPUs (Intel Xeon).", "r²SCAN+rVV10 single point, 82 runs: from 5 s (54 atoms, 2 k-points) to 29 s (90 atoms, 4 k-points) on 16 vCPUs, summing to 15 min.", "r²SCAN DFPT permittivity and Born charges with their ground state (18 atoms, 32 k-points, further k-points of its own for the field's response): 13 s on 16 vCPUs (AMD EPYC).", "phono3py and FourPhonon, phonon Boltzmann transport with three-phonon scattering and randomly sampled four-phonon processes, after a fit of force constants to given forces (18 atoms, 405 three-phonon q-points): 3.8 min on 16 vCPUs (AMD EPYC).", "Together these used 5.0 vCPU-hours."]}}